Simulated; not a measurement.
{"formula": "MgRuAl4", "space_group": "Pmma", "property": "relaxed structure and formation energy", "method": {"name": "r²SCAN", "program": "dft", "known_error": "On alloys and other crystals with few anions or none in our tests, it missed measured formation enthalpies by 0.05 eV per atom and volumes by 1.5% on average. Its competing phases and elements may have used any of our builds. Put on one zero, their energies agreed within 0.13 meV per atom in nine of ten, but about one magnetic run in fifty ended in another state."}, "notes": ["The hull is built from a list of measured and predicted phases of these elements, in the same method. Most of those were relaxed by a learned potential and then loosely by DFT, which in a few left the potential's cell as it was.", "In our tests the cohesive energies of 22 transition metals missed by 0.4 eV per atom on average, and a compound carries its elements' errors in proportion.", "The states at the Fermi level are averaged over about 0.1 eV.", "A label such as Al1 counts that element's sites, in the structure's order.", "The formation energy is relative to hcp Mg, hcp Ru and fcc Al.", "Our list of phases has no other structure of this formula, so none was compared."], "caution": "Some of these results are doubtful; see the notes after them.", "structure": {"cell": {"a": 8.551, "b": 3.156, "c": 7.252}, "sites": [["Mg", "2e", 0.25, 0, 0.4419], ["Ru", "2e", 0.25, 0, 0.8219], ["Al", "2a", 0, 0, 0], ["Al", "2f", 0.25, 0.5, 0.0991], ["Al", "4j", 0.0421, 0.5, 0.6854]], "relaxed_in": "r²SCAN", "before_relaxation": {"source": "a guess, made by putting other elements into a known structure and scaling its cell", "space_group": "Pmma", "cell": {"a": 7.551, "b": 3.896, "c": 6.801}, "sites": [["Mg", "2e", 0.25, 0, 0.3858], ["Ru", "2e", 0.25, 0, 0.8151], ["Al", "2a", 0, 0, 0], ["Al", "2f", 0.25, 0.5, 0.0418], ["Al", "4j", 0.072, 0.5, 0.7015]]}}, "values": {"formation_energy_eV_per_atom": -0.353, "energy_above_hull_meV_per_atom": 56, "cohesive_energy_eV_per_atom": 4.08, "band_gap_eV": 0.0, "states_at_fermi_level_per_eV_per_atom": 0.26, "unenhanced_sommerfeld_coefficient_mJ_per_K2_per_mol_of_atoms": 0.6, "density_g_per_cm3": 3.96, "volume_Å3_per_atom": 16.31, "magnetic_order": "none", "dimensions_of_bonding": 3, "is_polar": false, "nearest_neighbours_Å": {"Ru–Al": 2.5, "Mg–Ru": 2.76}, "neighbours": {"Mg": "1 Ru at 2.76 Å, 10 Al (2 at 2.94, 4 at 2.96 and 4 at 3.09 Å) and 2 Mg at 3.16 Å", "Ru": "8 Al (2 at 2.50, 2 at 2.56 and 4 at 2.57 Å), 1 Mg at 2.76 Å and 2 Ru at 3.16 Å", "Al1": "2 Ru at 2.50 Å (180° apart) and 10 Al (4 at 2.75, 4 at 2.80 and 2 at 3.16 Å) [distorted cuboctahedron]", "Al2": "2 Ru at 2.56 Å, 8 Al (4 at 2.75, 2 at 2.95 and 2 at 3.16 Å) and 2 Mg at 2.94 Å", "Al3": "2 Ru at 2.57 Å, 6 Al at 2.78 to 3.16 Å and 4 Mg (2 at 2.96 and 2 at 3.09 Å)"}, "lowest_mixture_of_other_formulas": [{"formula": "Ru4Al13", "space_group": "C2/m", "share_of_atoms": 0.708, "formation_energy_eV_per_atom": -0.57}, {"formula": "Mg3Al2", "space_group": "P4_132", "share_of_atoms": 0.26, "formation_energy_eV_per_atom": -0.018, "structure_is_from": "OQMD"}, {"formula": "MgAl2", "space_group": "P6_3/mmc", "share_of_atoms": 0.031, "formation_energy_eV_per_atom": -0.012, "structure_is_from": "the Materials Project"}], "energy_above_that_mixture_meV_per_atom": 56}, "notes_on_the_results": {"notes": ["DFT reaches this structure both by itself and after a learned potential has taken the relaxation's first steps. No distortion of lower symmetry was looked for, except any that an order of spins or orbitals brings, so the crystal may be unstable against one.", "The crystal's relaxation moved far from the starting structure.", "No lower state came from starting with parallel or opposed spins.", "Its electrons could fill whole bands, but these overlap the next by at least 1.70 eV."]}, "run_times": {"relaxation_and_ground_state": ["The learned potential PET-MAD, first guess at the structure, which DFT may not use (12 atoms): 15 s on 4 vCPUs (AMD EPYC).", "r²SCAN single point, 8 runs (12 atoms): from 9 s (192 k-points, light settings) to 24 s (192 k-points, spin-polarised, light settings) on 4 vCPUs (Intel Xeon), summing to 2.2 min.", "r²SCAN single point, 4 runs (24 atoms, 96 k-points, spin-polarised, light settings): 7 to 12 s each on 16 vCPUs (AMD EPYC), summing to 36 s.", "r²SCAN relaxation, 3 runs (12 atoms): from 7 s (216 k-points, 4 steps) to 12 s (200 k-points, 11 steps) on 16 vCPUs, summing to 30 s.", "r²SCAN relaxation, 2 runs (12 atoms): 8 s (84 k-points, 3 steps) and 22 s (72 k-points, 10 steps) on 4 vCPUs (Intel Xeon).", "r²SCAN single point with band energies (12 atoms, 216 k-points, bands at 226 k-points): 9 s on 16 vCPUs (AMD EPYC).", "Together these used 32 vCPU-minutes."]}}